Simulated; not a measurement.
{"formula": "Ti2SnC", "space_group": "P6_3/mmc", "property": "the elastic constants, and the bulk, shear and Young's moduli, in a hybrid", "method": {"name": "small strains in a hybrid, starting from the crystal as relaxed in B3LYP", "program": "dft", "run_in": "B3LYP", "as_run": ["The DFT code strained the relaxed crystal in B3LYP. Its stresses are corrected for a coarse k-mesh by runs of r²SCAN. r²SCAN has next to no gap there, so a second coarse mesh checks that correction. With unscreened exchange a metal's shear constants may be further off."], "in_general": "The crystal is strained slightly along each independent direction, in the hybrid that relaxed it and its own magnetic order. Each cell's atoms are relaxed on a coarse k-mesh, and r²SCAN's change of stress on a fine one corrects for that, except in a magnetic or correlated insulator, or where a strain nearly closes r²SCAN's gap. The moduli are Hill's means at 0 K. The DFT code relaxes the crystal and each strained cell's atoms, and gives the stresses. Our own scripts combine them and fit the constants.", "caveats": ["Those differ slightly, which adds to the error of any difference between the runs, and can by itself fail a check."]}, "caution": "Some of these results are doubtful; see the notes after them.", "structure": {"cell": {"a": 3.184, "c": 13.888}, "sites": [["Ti", "4f", "1/3", "2/3", 0.5789], ["Sn", "2c", "1/3", "2/3", 0.25], ["C", "2a", 0, 0, 0]], "relaxed_in": "B3LYP", "starting_structure": "a calculated one from the Materials Project"}, "values": {"bulk_modulus_in_GPa": 131, "shear_modulus_in_GPa": 90, "Young's_modulus_in_GPa": 219}, "notes_on_the_results": {"notes": ["The DFT code strained the relaxed crystal in B3LYP. Its stresses are corrected for a coarse k-mesh by runs of r²SCAN. r²SCAN has next to no gap there, so a second coarse mesh checks that correction. With unscreened exchange a metal's shear constants may be further off.", "Elastic constants in GPa (atoms relaxed under strains of about 2%, x along a and y in the plane of a and b): C₁₁ = 264, C₁₂ = 86.0, C₁₃ = 55.8, C₃₃ = 258, C₄₄ = 82.7.", "A polycrystal, by Hill's mean: bulk modulus 131 GPa, shear modulus 89.7 GPa, Young's modulus 219 GPa, Poisson's ratio 0.22.", "With 243 k-points on the coarse mesh in place of 128, the bulk and shear moduli are 132 and 86.4 GPa, and single strains' stiffnesses move by up to 11%.", "Held at B3LYP's lattice and not its own, and with its atoms relaxed, r²SCAN gives a bulk modulus of 130 GPa and a shear modulus of 92.4 GPa."], "on_the_method": {"caveats": ["With 243 k-points on the coarse mesh in place of 128, the bulk and shear moduli are 132 and 86.4 GPa, and single strains' stiffnesses move by up to 11%."]}}, "run_times": {"this_calculation": ["r²SCAN relaxation in a fixed cell for the elastic constants, 5 runs (8 atoms, 2,205 k-points): from 14 s (3 steps) to 77 s (5 steps) on 16 vCPUs (AMD EPYC), summing to 3.0 min.", "B3LYP relaxation in a fixed cell for the elastic constants, 4 runs (8 atoms, 128 k-points): from 50 s (4 steps) to 3.4 min (5 steps) on 16 vCPUs, summing to 7.8 min.", "r²SCAN single point for the elastic constants, 8 runs (8 atoms): from 5 s (128 k-points) to 10 s (243 k-points) on 4 vCPUs, summing to 55 s.", "r²SCAN single point for the elastic constants, 2 runs (8 atoms, 2,205 k-points): 15 to 21 s each on 4 vCPUs.", "r²SCAN single point for the elastic constants, 2 runs (8 atoms, 2,205 k-points): 17 to 19 s each on 16 vCPUs (AMD EPYC).", "B3LYP single point for the elastic constants, 4 runs (8 atoms, 243 k-points): 37 s to 2.1 min each on 16 vCPUs (AMD EPYC), summing to 5.0 min.", "Together these used 4.5 vCPU-hours."]}}